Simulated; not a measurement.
{"formula": "YRhAs", "space_group": "Pnma", "property": "Bader charges", "method": {"name": "r²SCAN, with Bader's analysis of the density", "program": "our DFT code", "known_error": "In our tests on over 100 crystals, our DFT code's and VASP's mean charges of an element differed by 0.01 e in the median, and by about 0.3 e at most, in perchlorates, where our DFT code's match a calculation with all the electrons."}, "notes": ["A Bader charge is not an oxidation state: in a salt it's usually smaller, and in an alloy it also counts how the atoms share the space.", "Our own script averages the atoms' charges, and gives any maximum of the density on a bond between two like atoms of a non-metal or metalloid to those atoms.", "Electrons between the atoms, as in an electride, count as an atom's unless the density has a maximum there."], "caution": "The crystal's structure or ground state is in some doubt; see the notes after the results.", "values": {"mean_charges_e": {"Y": 1.68, "Rh": -0.75, "As": -0.93}, "mean_basin_volumes_Å3": {"Y": 14.6, "Rh": 20.0, "As": 20.6}}, "structure": {"cell": {"a": 6.87, "b": 4.154, "c": 7.736}, "sites": [["Y", "4c", 0.0208, 0.25, 0.1893], ["Rh", "4c", 0.1514, 0.25, 0.5622], ["As", "4c", 0.2741, 0.25, 0.8863]], "relaxed_in": "r²SCAN", "starting_structure": "a calculated one from the Open Quantum Materials Database"}, "ground_state": {"method": "r²SCAN", "program": "our DFT code", "energy_above_hull_meV_per_atom": 41, "magnetic_order": "none"}, "notes_on_the_results": {"notes": ["The remaining notes are on the crystal's structure and ground state.", "Learned potentials relaxed some other structures of this formula and put them higher, and DFT didn't calculate them, so one may still be lower."]}, "run_times": {"this_property": ["Our DFT code, r²SCAN single point with Bader charges (12 atoms, 420 k-points): 14 s on 16 vCPUs (AMD EPYC)."]}}